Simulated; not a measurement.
{"formula": "La3TiBi5", "space_group": "P6_3/mcm", "property": "electric field gradients and quadrupole couplings", "method": {"name": "r²SCAN+rVV10", "program": "dft", "known_error": "In our tests on 74 crystals, 83 quadrupole couplings of various elements lay typically 10% from the measured ones, and within 25% four times in five, though small ones can be far off."}, "notes": ["The gradients are for atoms at rest. Vzz is the tensor's principal value of largest size. A coupling is the size of eQVzz/h, for the isotope's tabulated quadrupole moment Q (Stone, IAEA, INDC(NDS)-0833, 2021, and for Bi arXiv:2503.19488). A site's number counts its element's sites in the structure's order. The gradients are calculated with harder PAW data than usual, which can change the gradients at elements other than Bi by about a tenth.", "Spin–orbit coupling is left out, which can move the gradients at and beside Bi. In our tests it moved some heavy elements' by next to nothing, and Bi's in Bi₂Se₃ by over half."], "caution": "Some of these results are doubtful; see the notes after them.", "structure": {"cell": {"a": 9.751, "c": 6.455}, "sites": [["La", "6g", 0.3813, 0, 0.25], ["Ti", "2b", 0, 0, 0], ["Bi", "4d", "1/3", "2/3", 0], ["Bi", "6g", 0.7496, 0, 0.25]], "relaxed_in": "r²SCAN+rVV10", "starting_structure": "a measured one from the Crystallography Open Database"}, "values": {"sites": {"La": {"Vzz_1e21_V_per_m2": 2.59, "asymmetry": 0.95, "isotope": "139La", "quadrupole_coupling_size_MHz": 12.9, "highest_NQR_line_MHz": 2.49}, "Ti": {"Vzz_1e21_V_per_m2": -3.47, "asymmetry": 0.0, "isotope": "49Ti", "quadrupole_coupling_size_MHz": 20.7, "highest_NQR_line_MHz": 4.44}, "Bi1": {"Vzz_1e21_V_per_m2": 70.0, "asymmetry": 0.0, "Vzz_axis": "along c (towards a neighbouring Bi)", "isotope": "209Bi", "quadrupole_coupling_size_MHz": 714, "highest_NQR_line_MHz": 119}, "Bi2": {"Vzz_1e21_V_per_m2": 17.9, "asymmetry": 0.64, "Vzz_axis": "along c", "isotope": "209Bi", "quadrupole_coupling_size_MHz": 183, "highest_NQR_line_MHz": 29.4}}}, "ground_state": {"method": "r²SCAN+rVV10", "program": "dft", "energy_above_hull_meV_per_atom": 0, "magnetic_order": "none"}, "notes_on_the_results": {"notes": ["By Löwdin's projections, Bi1's p orbital along the axis of Vzz holds 0.96 electrons, and the two across it 1.28 each on average; Bi2's p orbital along the axis of Vzz holds 1.19 electrons, and the two across it 1.23 each on average. These counts move charge from anions to cations, so they compare only between sites with like neighbours, and to about 0.03 electron. In our tests such counts followed large changes of a gradient, but not always those of about 10%.", "At La and Ti, a coarser mesh of k-points may change the gradient by up to a quarter, or by 0.04 × 10²¹ V/m² where it is small.", "Where the asymmetry is near 1, Vzz's sign and axis say little."]}, "run_times": {"this_property": ["r²SCAN+rVV10 single point with electric field gradients, 2 runs (18 atoms, 800 eV cutoff): 50 s (200 k-points) and 2.3 min (490 k-points) on 16 vCPUs (AMD EPYC).", "r²SCAN+rVV10 single point (18 atoms, 200 k-points): 27 s on 16 vCPUs (AMD EPYC).", "Together these used 58 vCPU-minutes."]}}